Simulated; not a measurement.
{"formula": "CsRb3Cd2Ge2", "space_group": "Pm", "property": "relaxed structure and formation energy", "method": {"name": "r²SCAN", "program": "dft", "known_error": "On alloys and other crystals with few anions or none in our tests, it missed measured formation enthalpies by 0.05 eV per atom and volumes by 1.5% on average. Its competing phases and elements may have used any of our builds. Put on one zero, their energies agreed within 0.13 meV per atom in nine of ten, but about one magnetic run in fifty ended in another state."}, "notes": ["A learned potential took the relaxation's first steps, and DFT finished it. No distortion of lower symmetry was looked for, except any that an order of spins or orbitals brings, so the crystal may be unstable against one.", "The hull is built from a list of measured and predicted phases of these elements, in the same method. Most of those were relaxed by a learned potential and then loosely by DFT, which in a few left the potential's cell as it was.", "A label such as Rb1 counts that element's sites, in the structure's order.", "The formation energy is relative to bcc Cs, bcc Rb, hcp Cd and diamond Ge.", "Our list of phases has no other structure of this formula, so none was compared."], "caution": "Some of these results are doubtful; see the notes after them.", "structure": {"cell": {"a": 6.918, "b": 6.567, "c": 7.076, "beta": 106.6}, "sites": [["Cs", "1a", 0, 0, 0], ["Rb", "1a", 0.3407, 0, 0.6669], ["Rb", "1b", 0.0689, 0.5, 0.3781], ["Rb", "1b", 0.7264, 0.5, 0.7112], ["Cd", "2c", 0.5376, 0.25, 0.1903], ["Ge", "1a", 0.7667, 0, 0.4426], ["Ge", "1b", 0.2989, 0.5, 0.9456]], "relaxed_in": "r²SCAN", "before_relaxation": {"source": "a calculated one from the Open Quantum Materials Database", "space_group": "Pm", "cell": {"a": 7.027, "b": 6.719, "c": 7.06, "beta": 106.42}, "sites": [["Cs", "1a", 0, 0, 0], ["Rb", "1a", 0.3439, 0, 0.6622], ["Rb", "1b", 0.0588, 0.5, 0.3759], ["Rb", "1b", 0.712, 0.5, 0.7131], ["Cd", "2c", 0.5325, 0.2499, 0.1891], ["Ge", "1a", 0.7646, 0, 0.4399], ["Ge", "1b", 0.2893, 0.5, 0.9475]]}}, "values": {"formation_energy_eV_per_atom": -0.19, "energy_above_hull_meV_per_atom": 3, "cohesive_energy_eV_per_atom": 1.79, "band_gap_eV": 0.42, "gap_is_direct": false, "least_direct_gap_eV": 0.45, "density_g_per_cm3": 4.09, "volume_Å3_per_atom": 38.51, "magnetic_order": "none", "dimensions_of_bonding": 3, "is_polar": true, "nearest_neighbours_Å": {"Cd–Ge": 2.6, "Rb–Ge": 3.73, "Cs–Rb": 3.78, "Rb–Rb": 3.79}, "neighbours": {"Cs": "7 Rb at 3.78 to 4.63 Å, 4 Ge (1 at 3.81, 1 at 3.91 and 2 at 3.96 Å) and 4 Cd (2 at 3.93 and 2 at 4.15 Å)", "Rb1": "4 Ge (1 at 3.73, 1 at 3.83 and 2 at 3.88 Å), 3 Cs (1 at 3.78, 1 at 4.50 and 1 at 4.63 Å), 4 Cd (2 at 3.92 and 2 at 4.31 Å) and 4 Rb (2 at 4.04 and 2 at 4.19 Å)", "Rb2": "5 Rb at 3.79 to 4.64 Å, 4 Ge (1 at 3.83, 1 at 3.87 and 2 at 3.99 Å), 4 Cd (2 at 3.90 and 2 at 4.18 Å) and 2 Cs at 4.18 Å", "Rb3": "4 Ge (1 at 3.78, 1 at 3.83 and 2 at 3.84 Å), 5 Rb at 3.79 to 4.64 Å, 4 Cd (2 at 3.90 and 2 at 4.29 Å) and 2 Cs at 4.04 Å", "Cd": "2 Ge at 2.60 and 2.61 Å (178° apart), 2 Cd at 3.28 Å, 6 Rb at 3.90 to 4.31 Å and 2 Cs at 3.93 and 4.15 Å", "Ge1 and Ge2": "2 Cd at 2.60 to 2.61 Å (78° apart), 6 Rb at 3.73 to 3.99 Å and 2 Cs at 3.81 to 3.96 Å"}, "lowest_mixture_of_other_formulas": [{"formula": "Rb2CdGe", "space_group": "Cmcm", "share_of_atoms": 0.75, "formation_energy_eV_per_atom": -0.189, "structure_is_from": "Alexandria"}, {"formula": "Cs2CdGe", "space_group": "Cmcm", "share_of_atoms": 0.25, "formation_energy_eV_per_atom": -0.206, "structure_is_by_analogy": true}], "energy_above_that_mixture_meV_per_atom": 3}, "notes_on_the_results": {"notes": ["With a gap as narrow as this crystal's, r²SCAN can put the wrong valley lowest, as it does in Ge.", "The relaxed crystal is itself among the listed phases, one from OQMD.", "No moments survive from a start with parallel spins.", "The band gap is indirect, from the zone-boundary point k = (0.5, 0, −0.5) to Γ. The least direct gap lies at Γ. Here k is in the reciprocal axes of the conventional cell.", "In r²SCAN, a gap as narrow as this crystal's is often half the real one, or less."]}, "run_times": {"relaxation_and_ground_state": ["The learned potential PET-MAD, first guess at the structure, which DFT may not use (8 atoms): 21 s on 4 vCPUs (Intel Xeon).", "r²SCAN single point, 2 runs (8 atoms): 32 s (36 k-points, spin-polarised) and 36 s (192 k-points) on 4 vCPUs (AMD EPYC).", "r²SCAN relaxation, 2 runs (8 atoms): 7 s (150 k-points, 2 steps) and 15 s (72 k-points, 6 steps) on 16 vCPUs.", "r²SCAN single point with band energies (8 atoms, 80 k-points, bands at 138 k-points): 14 s on 16 vCPUs (Intel Xeon).", "r²SCAN single point with band energies (8 atoms, 80 k-points, bands at 21 k-points): 23 s on 4 vCPUs (AMD EPYC).", "Together these used 17 vCPU-minutes."]}}